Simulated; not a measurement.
{"formula": "EuMnOTe2", "space_group": "C2/m", "property": "relaxed structure and formation energy", "method": {"name": "r²SCAN", "program": "dft", "known_error": "On magnetic metals in our tests, it missed measured formation enthalpies by 0.08 eV per atom and volumes by 2% on average. Its competing phases and elements may have used any of our builds. Put on one zero, their energies agreed within 0.13 meV per atom in nine of ten, but about one magnetic run in fifty ended in another state."}, "notes": ["A learned potential took the relaxation's first steps, and DFT finished it. No distortion of lower symmetry was looked for, except any that an order of spins or orbitals brings, so the crystal may be unstable against one.", "The values with spin–orbit coupling rest on a further run, with no atom moved and the spins started along c. All the others leave it out.", "The hull is built from a list of measured and predicted phases of these elements, in the same method. Most of those were relaxed by a learned potential and then loosely by DFT, which in a few left the potential's cell as it was.", "In our tests the cohesive energies of 22 transition metals missed by 0.4 eV per atom on average, and a compound carries its elements' errors in proportion.", "The states at the Fermi level are averaged over about 0.1 eV.", "A label such as Mn1 counts that element's sites, in the structure's order.", "Our list of phases has no other structure of this formula, so none was compared.", "r²SCAN puts Eu's filled 4f levels too high, which narrows the gap of a compound of divalent Eu or closes it, and its volume can be 5% too small.", "r²SCAN can give a metal moments that are too large, or that the real one lacks, and can choose the wrong order."], "caution": "Some of these results are doubtful; see the notes after them.", "structure": {"cell": {"a": 11.996, "b": 4.043, "c": 9.266, "beta": 91.83}, "sites": [["Eu", "4i", 0.2186, 0, 0.3403], ["Mn", "2a", 0, 0, 0], ["Mn", "2d", 0, 0.5, 0.5], ["O", "4i", 0.3445, 0, 0.5475], ["Te", "4i", 0.0553, 0, 0.707], ["Te", "4i", 0.3543, 0, 0.9569]], "relaxed_in": "r²SCAN", "before_relaxation": {"source": "a guess, made by putting other elements into another crystal's structure, and relaxing or resizing it with learned potentials", "space_group": "C2/m", "cell": {"a": 12.022, "b": 4.007, "c": 9.312, "beta": 91.6}, "sites": [["Eu", "4i", 0.219, 0, 0.3399], ["Mn", "2a", 0, 0, 0], ["Mn", "2d", 0, 0.5, 0.5], ["O", "4i", 0.3443, 0, 0.5456], ["Te", "4i", 0.0554, 0, 0.7111], ["Te", "4i", 0.3511, 0, 0.9497]]}}, "values": {"formation_energy_eV_per_atom": -1.596, "energy_above_hull_meV_per_atom": 11, "cohesive_energy_eV_per_atom": 4.15, "band_gap_eV": 0.0, "states_at_fermi_level_per_eV_per_atom": 0.87, "unenhanced_sommerfeld_coefficient_mJ_per_K2_per_mol_of_atoms": 2.06, "density_g_per_cm3": 7.07, "volume_Å3_per_atom": 22.46, "magnetic_order": "ferromagnetic", "kind_of_order_is_decided_in_this_method": true, "net_moment_μB_per_formula_unit": 10.15, "formation_energy_with_spin_orbit_eV_per_atom": -1.602, "band_gap_with_spin_orbit_eV": 0.0, "states_at_fermi_level_with_spin_orbit_per_eV_per_atom": 1.09, "dimensions_of_bonding": 3, "is_polar": false, "nearest_neighbours_Å": {"Mn–O": 1.93, "Eu–O": 2.4, "Mn–Te": 2.69}, "neighbours": {"Eu": "3 O (1 at 2.40 and 2 at 2.41 Å) and 5 Te (1 at 3.30, 2 at 3.42 and 2 at 3.50 Å) [2 more Te at 3.95 to 3.98 Å]", "Mn1": "6 Te (4 at 2.69 and 2 at 2.82 Å) [MnTe₆ octahedron, angles 83 to 97°]", "Mn2": "2 O at 1.93 Å (180° apart) and 4 Te at 2.85 Å [MnO₂Te₄ octahedron]", "O": "1 Mn at 1.93 Å and 3 Eu (1 at 2.40 and 2 at 2.41 Å)", "Te1": "3 Mn (1 at 2.82 and 2 at 2.85 Å) and 3 Eu (1 at 3.30 and 2 at 3.42 Å)", "Te2": "2 Mn at 2.69 Å (97° apart) and 2 Eu at 3.50 Å"}, "shortest_distances_of_other_pairs_Å": {"Eu–Mn": 3.64, "Eu–Eu": 3.64}, "lowest_mixture_of_other_formulas": [{"formula": "EuTe2", "space_group": "I4/mcm", "share_of_atoms": 0.4, "formation_energy_eV_per_atom": -1.318, "structure_is_by_analogy": true}, {"formula": "EuMnO3", "space_group": "Pnma", "share_of_atoms": 0.333, "formation_energy_eV_per_atom": -2.754, "structure_is_from": "the Materials Project"}, {"formula": "MnTe", "space_group": "P4/nmm", "share_of_atoms": 0.267, "formation_energy_eV_per_atom": -0.607, "structure_is_from": "our own calculations"}], "energy_above_that_mixture_meV_per_atom": 11}, "notes_on_the_results": {"notes": ["Through its 3 O and 5 Te, Eu shares faces with 2 Eu and 2 Mn, edges with 2 Eu and 2 Mn, and corners with 4 Eu and 6 Mn. Through its 6 Te, Mn1 shares faces with 2 Eu, edges with 2 Mn, and corners with 8 Eu and 4 Mn (Mn–Te–Mn 126°). Through its 2 O and 4 Te, Mn2 shares faces with 2 Eu, edges with 4 Eu and 2 Mn, and corners with 4 Eu and 4 Mn (Mn–Te–Mn 126°).", "The formation energy is relative to distorted bcc Eu (antiferromagnetic in r²SCAN), antiferromagnetic δ-Mn (lower in r²SCAN than its usual form), O₂ molecules and trigonal Te.", "The MnTe in the mixture lies 49 meV per atom below its usual form, which is in space group P6_3/mmc (COD 1537607).", "The relaxed crystal is itself among the listed phases, one built by analogy with a form of CeMnOTe₂.", "Spin–orbit coupling's change in the states at the Fermi level is so large that it may come from a sharp peak in the density of states, and is then unreliable."]}, "run_times": {"relaxation_and_ground_state": ["The learned potential PET-OMat, first guess at the structure, which DFT may not use (10 atoms): 10 s on 4 vCPUs (AMD EPYC).", "r²SCAN single point (10 atoms, 48 k-points, spin-polarised): 21 s on 4 vCPUs (Intel Xeon).", "r²SCAN single point, 16 runs (spin-polarised): from 10 s (10 atoms, 144 k-points, light settings) to 1.8 min (20 atoms, 216 k-points) on 16 vCPUs, summing to 8.3 min.", "r²SCAN relaxation, 2 runs (spin-polarised): 37 s (20 atoms, 84 k-points, 7 steps) and 44 s (10 atoms, 160 k-points, 8 steps) on 16 vCPUs (AMD EPYC).", "r²SCAN single point with band energies (10 atoms, 432 k-points, bands at 277 k-points, spin-polarised): 36 s on 16 vCPUs (AMD EPYC).", "r²SCAN single point with density of states (10 atoms, 96 k-points, 768-point k-mesh for the density of states, spin-polarised): 30 s on 16 vCPUs (Intel Xeon).", "r²SCAN+SOC single point with density of states (10 atoms, 96 k-points, 768-point k-mesh for the density of states): 2.4 min on 16 vCPUs (Intel Xeon).", "Together these used 3.6 vCPU-hours."]}}